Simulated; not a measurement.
{"formula": "Ba3Sc2O6", "space_group": "I4/mmm", "property": "lattice thermal conductivity", "of": {"temperature_K": 300}, "method": {"name": "the phonons' Boltzmann equation with three-phonon, four-phonon and isotope scattering, and wave-like tunnelling between branches, on forces from r²SCAN", "program": "The DFT code, phono3py 4.13 and FourPhonon 1.3, with our own scripts for the force constants", "known_error": "In our test of r²SCAN near 300 K on 44 crystals that are bonded in three dimensions, it lay typically 13% above single crystals' measured values and 50% above polycrystals', and one in ten was off by a factor of 2."}, "notes": ["The crystal is taken as perfectly ordered, and any mixing of its elements on one kind of site, as in a solid solution, would usually lower the conductivity, and greatly if their masses differ widely.", "The conductivity is a mean over directions, for the perfect lattice as it is at 0 K, whether or not that survives to this temperature.", "The force constants were fitted to the forces in 80 randomly displaced supercells, with Born charges found by perturbation theory with r²SCAN.", "The strongest bonds set the cubic forces' share, which says little of a loosely held atom.", "The carriers' medians are weighted by the heat that each mode carries, and that of the free path needn't be the product of the other two. These medians follow whichever modes still carry the heat, so more scattering can raise them.", "Branches are counted from the lowest at each wavevector.", "The phonons' mesh has 726 wavevectors, and a listed mode's share of the heat is that of all its equivalent wavevectors together. The modes nearest Γ also stand for the longer waves that the mesh misses, so their shares, and those of the lowest frequencies, depend on the mesh.", "Tunnelling between branches is in the conductivity, and is left out of the shares of the heat and of the medians.", "The grains' walls are taken to scatter every phonon. The values by axis within one grain have the bulk crystal's tunnelling.", "An element's sites are numbered in the order in which the structure lists them.", "Wavevectors q are in the reciprocal axes of the conventional cell.", "The remaining notes are on the crystal's structure and ground state.", "The gap in r²SCAN is typically 20 to 30% too narrow, by our tests."], "values": {"conductivity_W_per_m_K": 4.5, "conductivity_by_axis_W_per_m_K": {"a": 5.0, "b": 5.0, "c": 3.3}, "isotopically_pure_conductivity_W_per_m_K": 4.5, "conductivity_in_100_nm_grains_W_per_m_K": 3.3, "conductivity_by_axis_within_one_100_nm_grain_W_per_m_K": {"a": 4.0, "b": 4.0, "c": 2.1}, "frequency_below_which_heat_is_carried_in_100_nm_grains_cm-1": {"50%": 84, "90%": 342}, "percent_of_heat_by_the_lowest_three_branches_in_100_nm_grains": 44, "lattice_thermal_diffusivity_mm2_per_s": 2.1, "isochoric_heat_capacity_MJ_per_m3_K": 2.1, "heat_carriers": {"median_free_path_nm": 17, "median_speed_km_per_s": 2.7, "median_lifetime_ps": 7.0, "percent_of_heat_capacity_that_carries_half_the_heat": 1.4}, "frequency_below_which_heat_is_carried_cm-1": {"50%": 63, "90%": 320}, "percent_of_heat_by_frequency_cm-1": {"0 to 50": 42, "50 to 100": 24, "100 to 150": 7, "150 to 200": 2, "200 to 250": 4, "250 to 300": 8, "300 to 350": 7, "350 to 400": 3, "over 400": 4}, "percent_of_heat_by_branch": {"1": 21, "2": 20, "3": 17, "4": 3, "5": 4, "6": 1, "7 to 33": 35}, "modes_that_carry_the_most_heat": [{"branch": 3, "at": "q = (1/11, 0, 1/3)", "equivalent_wavevectors": 8, "frequency_cm-1": 47, "speed_km_per_s": 5.0, "lifetime_ps": 19, "percent_of_heat": 4.6}, {"branch": 3, "at": "q = (1/11, 0, 0)", "equivalent_wavevectors": 4, "frequency_cm-1": 38, "speed_km_per_s": 4.9, "lifetime_ps": 26, "percent_of_heat": 4.0}, {"branch": 2, "at": "q = (1/11, 0, 1/3)", "equivalent_wavevectors": 8, "frequency_cm-1": 31, "speed_km_per_s": 3.4, "lifetime_ps": 30, "percent_of_heat": 3.4}, {"branch": 1, "at": "q = (1/11, 0, 0)", "equivalent_wavevectors": 4, "frequency_cm-1": 21, "speed_km_per_s": 2.9, "lifetime_ps": 57, "percent_of_heat": 3.0}, {"branch": 2, "at": "q = (1/11, 0, 0)", "equivalent_wavevectors": 4, "frequency_cm-1": 28, "speed_km_per_s": 3.6, "lifetime_ps": 32, "percent_of_heat": 2.7}, {"branch": 3, "at": "q = (0, 0, 1/3)", "equivalent_wavevectors": 2, "frequency_cm-1": 28, "speed_km_per_s": 5.4, "lifetime_ps": 43, "percent_of_heat": 2.4}, {"branch": 1, "at": "q = (1/11, 0, 1/3)", "equivalent_wavevectors": 8, "frequency_cm-1": 26, "speed_km_per_s": 2.7, "lifetime_ps": 30, "percent_of_heat": 2.2}, {"branch": 1, "at": "q = (0, 0, 1/3)", "equivalent_wavevectors": 2, "frequency_cm-1": 14, "speed_km_per_s": 2.8, "lifetime_ps": 120, "percent_of_heat": 1.8}], "heat_capacity_weighted_anharmonic_linewidth_percent_of_frequency": 2.6, "cubic_forces_at_classical_thermal_displacements_percent_of_harmonic": 15, "four_phonon_percent_of_heat_carrying_phonons_scattering": 10, "tunnelling_percent_of_conductivity": 8}, "structure": {"cell": {"a": 4.149, "c": 21.417}, "sites": [["Ba", "2a", 0, 0, 0], ["Ba", "4e", 0, 0, 0.1817], ["Sc", "4e", 0, 0, 0.3971], ["O", "4e", 0, 0, 0.3058], ["O", "8g", 0, 0.5, 0.0856]], "relaxed_in": "r²SCAN", "starting_structure": "a calculated one, made by putting other elements into a structure from the Materials Project or the Crystallography Open Database and relaxing it with the learned potential PET-OMat"}, "ground_state": {"method": "r²SCAN", "program": "dft", "energy_above_hull_meV_per_atom": 0, "magnetic_order": "none"}, "notes_on_the_results": {"notes": ["The conductivity would be 11% higher without four-phonon scattering, and 1% lower in the relaxation-time approximation.", "Our own correction for the longest sound waves, which phono3py's mesh samples poorly, gives 11% of the conductivity.", "Tunnelling isn't calculated again for the mean values without four-phonon scattering, with one isotope of each element and in grains, but is held at 0.37 W/(m K).", "By the fitted force constants, the lowest optical mode at Γ is 68 cm⁻¹, moving the atoms mostly perpendicular to c, with 82% of its kinetic energy on Ba (82% on Ba2) and 11% on Sc; and the lowest mode of the waves that double the cell, at the zone-boundary point q = (0, 0, 1), is 40 cm⁻¹, moving the atoms mostly perpendicular to c, with 69% of its kinetic energy on Ba (35% on Ba1 and 34% on Ba2), 16% on O (13% on O2) and 15% on Sc.", "A separate calculation of its harmonic spectrum, by frozen waves, found no imaginary mode at its own wavevectors."]}, "run_times": {"this_property": ["Drawing of randomly displaced supercells: 1 s on 4 vCPUs (AMD EPYC).", "r²SCAN single point, 48 runs: from 9 s (44 atoms, 3 k-points) to 25 s (44 atoms, 2×2×2 k-mesh) on 4 vCPUs (AMD EPYC), summing to 14 min.", "r²SCAN single point, 36 runs: from 8 s (55 atoms, 6 k-points) to 16 s (55 atoms, 2×2×2 k-mesh) on 16 vCPUs (AMD EPYC), summing to 6.8 min.", "r²SCAN DFPT permittivity and Born charges with their ground state (11 atoms, 100 k-points, further k-points of its own for the field's response): 34 s on 4 vCPUs (Intel Xeon Platinum 8488C).", "phono3py and FourPhonon, phonon Boltzmann transport with three-phonon scattering and randomly sampled four-phonon processes, after a fit of force constants to given forces (11 atoms, 726 three-phonon q-points): 3.1 min on 16 vCPUs (AMD EPYC).", "Together these used 3.6 vCPU-hours."]}}